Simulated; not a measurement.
{"material": "amorphous Nb₅₀Ti₅₀ oxide", "nominal_atomic_percent": {"Nb": 15.38, "O": 69.23, "Ti": 15.38}, "how_its_cells_were_made": "The learned potential PET-MAD-S 1.6 cooled 6 melts of about 104 atoms (starting temperature 3200 to 3800 K) at 69 to 83 K/ps, with its pressure corrected to DFT's, to 45% of their starting temperature, and then to 300 K in a few ps. VASP, in r²SCAN+rVV10 without spin, then relaxed each glass's atoms and volume at 0 K. Springs kept the hot anions from pairing. So fast a quench leaves more disorder than a real glass has, and the composition may really crystallise or unmix.", "cell": "Number 3 of 6. One cell's values scatter about the glass's.", "atoms_in_the_cell": {"Nb": 16, "O": 72, "Ti": 16}, "structure": {"method": "A learned potential's quench, last relaxed in r²SCAN+rVV10 by our DFT code.", "cubic_cell_side_angstrom": 11.233, "positions_angstrom": {"Nb": [[5.31, 10.08, 0.51], [8.01, 5.97, 3.99], [11.06, 1.19, 3.26], [2.18, 8.91, 1.0], [2.41, 0.39, 6.91], [0.26, 4.1, 1.16], [1.99, 0.96, 1.14], [3.6, 5.78, 0.51], [9.05, 10.34, 10.92], [0.23, 9.64, 5.58], [7.52, 5.81, 9.08], [9.36, 2.88, 5.24], [6.57, 4.91, 0.71], [6.88, 9.18, 8.13], [8.6, 2.61, 10.67], [3.3, 8.23, 8.95]], "O": [[5.12, 5.9, 1.78], [8.99, 1.06, 6.38], [5.36, 3.21, 4.76], [4.02, 6.42, 4.42], [3.57, 10.62, 1.6], [4.73, 4.25, 11.23], [4.17, 4.85, 6.66], [7.69, 2.26, 9.05], [3.82, 9.03, 10.9], [9.24, 5.09, 8.49], [3.52, 2.08, 1.13], [0.65, 7.86, 5.27], [11.19, 0.75, 1.49], [3.23, 10.43, 8.58], [0.82, 10.36, 7.32], [6.78, 2.93, 0.61], [9.87, 3.27, 0.72], [6.37, 4.88, 8.11], [0.33, 4.6, 10.22], [6.64, 7.46, 3.6], [7.58, 5.24, 2.18], [10.8, 5.74, 1.71], [1.25, 2.42, 0.0], [0.5, 3.11, 2.69], [1.92, 0.88, 3.03], [4.05, 8.98, 3.89], [9.71, 9.67, 6.08], [6.83, 5.49, 5.3], [11.21, 6.63, 7.64], [11.0, 10.71, 4.07], [4.6, 1.61, 9.72], [1.51, 1.12, 8.67], [7.16, 9.4, 6.28], [0.79, 7.78, 0.54], [5.13, 8.53, 8.23], [5.61, 8.78, 1.88], [8.83, 4.2, 4.06], [10.53, 4.33, 5.99], [0.05, 2.15, 5.18], [5.68, 2.38, 7.09], [9.29, 1.67, 3.69], [6.84, 0.77, 5.29], [1.53, 8.72, 9.36], [2.12, 10.59, 5.29], [7.86, 3.33, 6.36], [10.61, 10.76, 9.81], [4.36, 0.54, 4.02], [1.72, 10.7, 11.15], [8.84, 7.5, 2.29], [10.18, 2.34, 9.51], [1.56, 5.26, 5.55], [9.47, 6.63, 5.01], [1.04, 3.65, 7.87], [9.72, 6.9, 10.47], [1.65, 9.42, 2.63], [2.95, 7.41, 7.3], [6.64, 0.03, 7.88], [5.77, 10.27, 9.86], [2.41, 2.09, 6.19], [8.29, 9.64, 9.38], [8.06, 4.55, 10.62], [7.39, 9.69, 0.71], [5.69, 0.62, 0.83], [7.67, 7.45, 8.16], [6.49, 6.39, 10.66], [4.3, 0.35, 6.75], [3.27, 7.4, 1.68], [2.16, 4.86, 1.05], [8.04, 10.01, 3.66], [9.98, 9.29, 0.86], [3.34, 6.62, 10.05], [8.56, 0.86, 0.17]], "Ti": [[4.76, 7.46, 3.12], [10.23, 7.36, 0.93], [7.53, 8.78, 2.43], [5.87, 4.12, 6.27], [11.05, 6.25, 5.9], [1.03, 10.54, 9.31], [5.21, 1.48, 5.32], [8.17, 10.62, 5.37], [1.08, 3.49, 6.12], [5.03, 2.22, 0.16], [4.92, 0.21, 8.65], [7.47, 1.7, 7.32], [3.19, 6.11, 5.97], [10.64, 5.86, 9.23], [3.18, 10.51, 3.58], [0.65, 2.73, 9.46]]}}, "density": {"method": "The volume that VASP's r²SCAN+rVV10 gave after the learned potential's quench.", "known_error": "It was 4% from the measured density (root mean square) in 45 oxide glasses and dense films.", "g_per_cm3": 3.99}, "thermal_conductivity": {"method": "Calculated by the harmonic theory of Allen and Feldman, in r²SCAN+rVV10 without spin, by our plane-wave PAW DFT code. That relaxed the cell's atoms again at its volume, to 0.003 eV/Å, and found its force constants by perturbation theory, at 500 eV and Γ. They were interpolated to 4×4×4 wavevectors, with the long-ranged forces of the Born charges. A mode's diffusivity sums its couplings to the others by the heat flux, and we gave that sum's delta function a Gaussian's standard deviation of 1.1 meV, which is four spacings of the lower half of the modes. The modes have Bose–Einstein statistics, and the structure is frozen at every temperature. Anharmonicity, the long free paths of sound waves, any electrons' heat and a film's interfaces are left out.", "known_error": "It usually reads low, and it failed its check on films. For about 55 bulk oxide glasses at room temperature, it gave a median 0.8 of the measured value, and 0.65 to 1.1 for eight in ten. About a quarter of those were measured as diffusivities, which we multiplied by our own heat capacities. For 19 oxide and nitride films the median was 0.8 too, but that range was 0.5 to 1.6, and it predicted the changes between one laboratory's films no better than assuming none. In–Zn and In–Ga–Zn oxides read 0.45 to 0.75, and no oxide of Hf or Zr could be checked. Other temperatures are nearly unchecked, and the cold values can be much lower still, as Si₃N₄'s was at 100 K.", "at_300_k_w_per_m_k": 0.851, "along_x_y_and_z_at_300_k_w_per_m_k": [0.852, 0.876, 0.825], "by_temperature_w_per_m_k": {"100 K": 0.419, "150 K": 0.585, "200 K": 0.703, "250 K": 0.789, "300 K": 0.851, "400 K": 0.931, "500 K": 0.977, "600 K": 1.01}}, "dielectric_response": {"method": "Perturbation theory in r²SCAN+rVV10 by our DFT code, on a shifted 2×2×2 mesh, with the ions' part from the harmonic modes at Γ. One soft mode can dominate that part in a cell.", "known_error": "These weren't themselves checked against measurements. In 356 oxide cells both constants were a median 2% above those of a method in VASP, whose static constant erred by about 25% against measured oxides. That one was 1.6 to 1.8 times too high for five of nine films with much La or Zr, and only 0.4 to 0.6 of the four highest measured constants, those of Nb₂O₅, SrTa₂O₆, LaLuO₃ and a bismuth borate.", "electronic_dielectric_constant": 4.8, "static_dielectric_constant": 23.2, "mean_born_charges_e": {"Nb": 6.35, "O": -2.59, "Ti": 5.33}}, "run_times": ["r²SCAN+rVV10 relaxation, perturbation theory with a field and Allen–Feldman sums in our DFT code (104 atoms): 760 s on 16 vCPUs (AMD EPYC)."]}